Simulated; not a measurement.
{"step": "SiClF2* → SiClF* + F*", "face": "TaSi₂(10-12)", "about": "Part of a network of reactions for the thermal atomic layer deposition of TaSi2 on itself. The slab was cut from the crystal at rev-vdW-DF2's lattice (a = 4.800, c = 6.586 Å), and is 7.6 Å thick, with its lowest 52% of atoms held and Si outermost. In rev-vdW-DF2 it had the lowest surface energy of 24 endings of 6 low-index faces that aren't polar, each in its smallest cell, at chemical potentials midway between those of the film's equilibria with its two neighbouring solids. In rev-vdW-DF2's tests of this slab with Cl, CO and an adatom, a finer k-mesh than the energies' moved an energy of adsorption by up to 0.009 eV (0.6%), a wider cell (where the site was the same) by 0.01 eV (0.7%), and more held layers by 0.06 eV (3.8%), where the percentages are of those energies' mean size.", "method": "Plane-wave PAW DFT in our DFT code. rev-vdW-DF2 made the structures and vibrations, from starts that learned potentials proposed, and r²SCAN+rVV10, optB88-vdW and RPBE are single points on those structures. optB88-vdW is close kin to rev-vdW-DF2, so their agreement shows little, and RPBE has no dispersion, so it binds large fragments too weakly. A star marks what is adsorbed. Each fragment is alone in its cell on a clean face, where a film that grows is crowded and rough. Energies are electronic, with no zero-point energy unless they say so. The slab is Ta27Si60, with its lowest 45 atoms held, in a cell of 1.53 nm² by 22.5 Å, with a dipole correction. Its k-mesh is 2×2 shifted for structures and 3×3 shifted for energies, which are extrapolated from a Gaussian smearing of 0.2 eV. Each energy had a search for lower electronic states. rev-vdW-DF2's also tested for a magnet, and the other methods have spin only where it found one. Wavenumbers are with the slab held still, so by the reduced mass the stretch of a bond to one of its atoms is too low, by up to about half where that atom is much the lighter. Reactants and products are each at their lowest found, and apart, from runs that aren't among those timed here. Atoms count as bonded within 1.22 times the sum of their covalent radii plus 0.1 Å, and hollows of different stacking aren't told apart.", "search": "The learned potential PET-MAD began 18 scans and 40 guesses with the bonds half made, and refined the lowest, which it also tried at 24 other places. Another learned potential climbed from 32 copies of the lowest tops. DFT tried 4 of the lowest paths, and a lower one may exist. Moves between sites and conformers are taken to be faster than the step. One calculator jumped between all these structures, which is the likely cause of any warning on its trajectory's energy.", "known_errors": ["Against 15 barriers of small molecules on Ru, Rh, Ir and NiAl, derived from measurements (three are those of functionals that match molecular beams, one of them RPBE), the mean absolute error was 0.41 eV (46% of the mean size) in rev-vdW-DF2, 0.50 (55%) in r²SCAN+rVV10, 0.35 (39%) in optB88-vdW and 0.16 (18%) in RPBE. On average rev-vdW-DF2 put the 7 from the gas 0.56 eV (77%) too low, the 5 splittings on the surface 0.29 eV (31%) too low and the 3 recombinations 0.28 eV (22%) too high. In rev-vdW-DF2, 29 differences between them of over 0.2 eV (0.87 on average) were 58% off, and 86% had the right sign. So rev-vdW-DF2 missed our pass mark (0.2 eV and 25%, with differences under 50% off and 85% right in sign). RPBE met it. Trends between faces are barely tested. No measured case had a halogen, a precursor or a large ligand, or was on Mo or a silicide.", "A random 162 steps were searched again on PET-MAD alone, about three times as hard and from another seed. In rev-vdW-DF2 its top was over 0.1 eV lower (about 14% of a typical barrier) in 24, and that much higher in 11. Only 10 of the lower ones were converged saddles that lead to the products, and those were at most 0.5 eV lower.", "As a test of the program alone, VASP made r²SCAN+rVV10 single points on the same structures for 1099 steps of smaller fragments without spin. Its barriers differed from our DFT code's by a mean 0.004 eV (0.6% of their mean size), and by at most 0.03."], "outcome": "The top is a saddle that was converged on DFT's forces, with a negative curvature along its mode. DFT relaxations from its two sides gave the structures before and after it. Those could stop at 0.05 eV/Å, so either may be a shelf and no true minimum.", "top_above_the_reactants_eV": {"rev-vdW-DF2": 0.22, "r²SCAN+rVV10": 0.23, "optB88-vdW": 0.26, "RPBE": 0.25, "range": "0.04 eV, 17% of their mean size (0.04 eV without RPBE)"}, "reaction_energy_eV": {"rev-vdW-DF2": 0.35, "r²SCAN+rVV10": 0.42, "optB88-vdW": 0.36, "RPBE": 0.27, "range": "0.15 eV, 43% of their mean size (0.07 eV without RPBE)", "signs": "agree"}, "rates": {"about": "By transition-state theory, at kT/h over the highest in free energy of the top and the two sides, with no tunnelling, diffusion or count of equivalent paths. Where two fragments meet, a constant is per site, and is to be multiplied by both coverages. The adsorbate's atoms vibrate harmonically on a rigid slab, with imaginary modes and those under 50 cm⁻¹ raised to that, which understates the entropy of what is loosely bound.", "°C": [200, 300, 400], "forward": {"rev-vdW-DF2_zero_point_change_to_the_top_eV": -0.03, "rev-vdW-DF2_prefactor_over_the_top_at_300_°C_per_s": "2.3e+12", "log10_rate_constant_per_s": {"rev-vdW-DF2": [9.7, 10.4, 10.9], "r²SCAN+rVV10": [9.0, 9.8, 10.4], "optB88-vdW": [9.6, 10.3, 10.6], "RPBE": [10.0, 10.4, 10.7], "range": [1.0, 0.6, 0.5], "range_without_RPBE": [0.7, 0.6, 0.5]}}, "backward": {"rev-vdW-DF2_zero_point_change_to_the_top_eV": -0.01, "rev-vdW-DF2_prefactor_over_the_top_at_300_°C_per_s": "1.4e+12", "log10_rate_constant_per_s": {"rev-vdW-DF2": [13.0, 13.1, 13.1], "r²SCAN+rVV10": [13.0, 13.1, 13.1], "optB88-vdW": [13.0, 13.0, 12.9], "RPBE": [12.5, 12.4, 12.4], "range": [0.5, 0.7, 0.7], "range_without_RPBE": [0.0, 0.1, 0.2]}}}, "in_rev-vdW-DF2": {"apart": {"SiClF2*": "Si to 1 Ta", "F*": "F to 1 Si", "SiClF*": "Si to 1 Si and 1 Ta"}, "along_the_path": {"before": {"eV_against_the_top_on_the_structures_mesh": -0.22, "parting_Si2–F3_Å": 1.62, "bonded": "Si to 1 Ta"}, "top": {"eV_against_the_top_on_the_structures_mesh": 0.0, "parting_Si2–F3_Å": 2.13, "bonded": "Si to 1 Si and 1 Ta; F to 1 Si"}, "after": {"eV_against_the_top_on_the_structures_mesh": -0.16, "parting_Si2–F3_Å": 3.35, "bonded": "Si to 1 Si and 1 Ta; F to 1 Si"}}, "at_the_top": {"bonds_to_the_slab_Å": {"Si2–Ta(s)": [2.53], "Si2–Si(s)": [2.7], "F3–Si(s)": [1.74]}, "own_bonds_Å": {"F1–Si2": 1.6, "Si2–F3": 2.13, "Si2–Cl4": 2.07}, "bader_charge_e": -0.82, "bader_charges_e": {"F1": -0.85, "Si2": 1.64, "F3": -0.88, "Cl4": -0.73}, "work_function_eV": {"clean": 4.94, "with_it": 5.17}, "d_band_centre_of_the_bonded_atoms_when_clean_eV": 0.62, "largest_move_of_a_slab_atom_Å": 0.12, "wavenumbers_cm-1": "57i 24 67 88 115 169 193 247 295 483 522 842", "structure_Å": "F1 0.00 0.00 2.85; Si2 0.94 0.63 1.71; F3 2.12 -1.15 1.68; Cl4 2.37 1.64 2.82; Ta(s) 0.40 0.84 -0.75; Si(s) 2.01 -1.11 -0.05"}}, "notes": ["In rev-vdW-DF2, r²SCAN+rVV10, optB88-vdW the top lies below the reactants or the products, so the barrier is only the rise to the higher of those."], "notes_on_the_results": {"doubts": ["The minimum just after the top lies 0.26 eV below the products apart, so the way back from there is that much higher."]}, "run_times": ["a search for a fragment's poses with the learned potential PET-MAD (91 atoms): 725 s on 16 vCPUs (AMD EPYC).", "a search for a step's saddles with the learned potential PET-MAD (91 atoms): 744 s on 16 vCPUs (AMD EPYC).", "rev-vdW-DF2 search for a saddle and its ends in our DFT code, with the learned potential PET-MAD choosing the steps, 2 runs (91 atoms): 798 to 1,069 s each on 16 vCPUs (AMD EPYC).", "rev-vdW-DF2 relaxation of a slab in our DFT code (87 atoms): 36 s on 16 vCPUs (AMD EPYC).", "rev-vdW-DF2 single point on a slab in our DFT code, with a search for lower electronic states, 3 runs (87 to 91 atoms): 24 to 535 s each on 16 vCPUs (AMD EPYC).", "r²SCAN+rVV10 single point on a slab in our DFT code, with a search for lower electronic states, 2 runs (87 to 91 atoms): 109 to 265 s each on 16 vCPUs (AMD EPYC).", "optB88-vdW single point on a slab in our DFT code, with a search for lower electronic states, 2 runs (87 to 91 atoms): 45 to 73 s each on 16 vCPUs (AMD EPYC).", "RPBE single point on a slab in our DFT code, with a search for lower electronic states, 2 runs (87 to 91 atoms): 39 to 82 s each on 16 vCPUs (AMD EPYC).", "searches for saddles and their ends with a learned potential, and not DFT (91 atoms): 8 s on one shared H100.", "rev-vdW-DF2 force constants of an adsorbate by finite differences in our DFT code (91 atoms): 750 s on 16 vCPUs (AMD EPYC)."]}